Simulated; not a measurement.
{"step": "ZnF* + H* → Zn* + HF*", "face": "Rh(111)", "about": "Part of a network of reactions for the thermal atomic layer deposition of Rh on itself. The slab was cut from the crystal at rev-vdW-DF2's lattice (a = 3.811 Å), and is 6.6 Å thick, with its lowest 50% of atoms held. In rev-vdW-DF2's tests of this slab with Cl, CO and an adatom, a finer k-mesh than the energies' moved an energy of adsorption by up to 0.01 eV (0.6%), a wider cell (where the site was the same) by 0.04 eV (2.1%), and more held layers by 0.06 eV (3.0%), where the percentages are of those energies' mean size. The clean slab has no moment in rev-vdW-DF2, but r²SCAN+rVV10 has a magnetic state that is 3 meV an atom lower, which isn't used.", "method": "Plane-wave PAW DFT in our DFT code. rev-vdW-DF2 made the structures and vibrations, from starts that learned potentials proposed, and r²SCAN+rVV10, optB88-vdW and RPBE are single points on those structures. optB88-vdW is close kin to rev-vdW-DF2, so their agreement shows little, and RPBE has no dispersion, so it binds large fragments too weakly. A star marks what is adsorbed. Each fragment is alone in its cell on a clean face, where a film that grows is crowded and rough. Energies are electronic, with no zero-point energy unless they say so. The slab is Rh64, with its lowest 32 atoms held, in a cell of 1.01 nm² by 22.5 Å, with a dipole correction. Its k-mesh is 2×2 shifted for structures and 3×3 shifted for energies, which are extrapolated from a Gaussian smearing of 0.2 eV. Each energy had a search for lower electronic states. rev-vdW-DF2's also tested for a magnet, and the other methods have spin only where it found one. Wavenumbers are with the slab held still, so by the reduced mass the stretch of a bond to one of its atoms is too low, by up to about half where that atom is much the lighter. Reactants and products are each at their lowest found, and apart, from runs that aren't among those timed here. Atoms count as bonded within 1.22 times the sum of their covalent radii plus 0.1 Å, and hollows of different stacking aren't told apart.", "search": "The learned potential PET-MAD began 18 scans and 40 guesses with the bonds half made, and refined the lowest. Another learned potential climbed from 32 copies of the lowest tops. DFT tried 2 of the lowest paths, and a lower one may exist. Moves between sites and conformers are taken to be faster than the step. One calculator jumped between all these structures, which is the likely cause of any warning on its trajectory's energy.", "known_errors": ["Against 15 barriers of small molecules on Ru, Rh, Ir and NiAl, derived from measurements (three are those of functionals that match molecular beams, one of them RPBE), the mean absolute error was 0.41 eV (46% of the mean size) in rev-vdW-DF2, 0.50 (55%) in r²SCAN+rVV10, 0.35 (39%) in optB88-vdW and 0.16 (18%) in RPBE. On average rev-vdW-DF2 put the 7 from the gas 0.56 eV (77%) too low, the 5 splittings on the surface 0.29 eV (31%) too low and the 3 recombinations 0.28 eV (22%) too high. In rev-vdW-DF2, 29 differences between them of over 0.2 eV (0.87 on average) were 58% off, and 86% had the right sign. So rev-vdW-DF2 missed our pass mark (0.2 eV and 25%, with differences under 50% off and 85% right in sign). RPBE met it. Trends between faces are barely tested. No measured case had a halogen, a precursor or a large ligand, or was on Mo or a silicide.", "In all 26 whole reactions that were checked against tabulated enthalpies (of metal halides, carbonyls and RuO₄), all four methods put the way from the gaseous precursor to the film too far uphill, by a mean 1.6 to 1.9 eV a molecule (47% to 57% of the mean size). Their spread doesn't show this error, and how it's shared among the steps is unknown.", "A random 162 steps were searched again on PET-MAD alone, about three times as hard and from another seed. In rev-vdW-DF2 its top was over 0.1 eV lower (about 14% of a typical barrier) in 24, and that much higher in 11. Only 10 of the lower ones were converged saddles that lead to the products, and those were at most 0.5 eV lower.", "As a test of the program alone, VASP made r²SCAN+rVV10 single points on the same structures for 1099 steps of smaller fragments without spin. Its barriers differed from our DFT code's by a mean 0.004 eV (0.6% of their mean size), and by at most 0.03."], "outcome": "The top is a saddle that was converged on DFT's forces, with a negative curvature along its mode. DFT relaxations from its two sides gave the structures before and after it. Those could stop at 0.05 eV/Å, so either may be a shelf and no true minimum. It's the highest point of a path of several stages, not all of which DFT followed.", "top_above_the_reactants_eV": {"r²SCAN+rVV10": 1.01, "optB88-vdW": 0.91, "RPBE": 1.03}, "reaction_energy_eV": {"rev-vdW-DF2": 0.79, "r²SCAN+rVV10": 1.02, "optB88-vdW": 0.78, "RPBE": 0.79, "range": "0.24 eV, 28% of their mean size (0.24 eV without RPBE)", "signs": "agree"}, "rates": {"about": "By transition-state theory, at kT/h over the highest in free energy of the top and the two sides, with no tunnelling, diffusion or count of equivalent paths. Where two fragments meet, a constant is per site, and is to be multiplied by both coverages. The adsorbate's atoms vibrate harmonically on a rigid slab, with imaginary modes and those under 50 cm⁻¹ raised to that, which understates the entropy of what is loosely bound.", "°C": [200, 300, 400], "forward": {"rev-vdW-DF2_zero_point_change_to_the_top_eV": -0.07, "rev-vdW-DF2_prefactor_over_the_top_at_300_°C_per_s": "3.4e+12", "log10_rate_constant_per_s": {"rev-vdW-DF2": [3.6, 5.2, 6.4], "r²SCAN+rVV10": [2.4, 4.2, 5.5], "optB88-vdW": [3.5, 5.1, 6.3], "RPBE": [2.2, 4.0, 5.3], "range": [1.4, 1.2, 1.1], "range_without_RPBE": [1.2, 1.0, 0.9]}}, "backward": {"rev-vdW-DF2_zero_point_change_to_the_top_eV": -0.12, "rev-vdW-DF2_prefactor_over_the_top_at_300_°C_per_s": "2.9e+11", "log10_rate_constant_per_s": {"rev-vdW-DF2": [11.6, 11.5, 11.5], "r²SCAN+rVV10": [12.8, 12.6, 12.4], "optB88-vdW": [11.3, 11.3, 11.3], "RPBE": [10.2, 10.4, 10.5], "range": [2.6, 2.2, 1.9], "range_without_RPBE": [1.5, 1.3, 1.1]}}}, "in_rev-vdW-DF2": {"apart": {"ZnF*": "Zn to 3 Rh", "H*": "H to 3 Rh", "Zn*": "Zn to 3 Rh", "HF*": "no bond to the slab"}, "along_the_path": {"before": {"eV_against_the_top_on_the_structures_mesh": -0.93, "parting_Zn1–F2_Å": 1.77, "forming_F2–H3_Å": 4.28, "bonded": "Zn to 3 Rh; H to 3 Rh"}, "top": {"eV_against_the_top_on_the_structures_mesh": 0.0, "parting_Zn1–F2_Å": 1.95, "forming_F2–H3_Å": 1.33, "bonded": "Zn to 3 Rh; H to 1 Rh"}, "after": {"eV_against_the_top_on_the_structures_mesh": -0.31, "parting_Zn1–F2_Å": 2.33, "forming_F2–H3_Å": 0.97, "bonded": "Zn to 3 Rh"}}, "at_the_top": {"bonds_to_the_slab_Å": {"Zn1–Rh(s)": [2.52, 2.57, 2.58], "H3–Rh(s)": [1.78]}, "own_bonds_Å": {"Zn1–F2": 1.95}, "bader_charge_e": 0.27, "bader_charges_e": {"Zn1": 0.66, "F2": -0.66, "H3": 0.27}, "work_function_eV": {"clean": 5.43, "with_it": 5.47}, "d_band_centre_of_the_bonded_atoms_when_clean_eV": -1.77, "largest_move_of_a_slab_atom_Å": 0.08, "wavenumbers_cm-1": "790i 35 65 72 174 230 479 520 926", "structure_Å": "Zn1 0.00 0.00 2.01; F2 1.29 -1.12 2.97; H3 1.69 -1.36 1.72; Rh(s) 1.40 -0.86 0.03; Rh(s) 0.00 1.55 0.03; Rh(s) -1.38 -0.84 0.02"}}, "run_times": ["a search for a fragment's poses with the learned potential PET-MAD (66 atoms): 172 s on 16 vCPUs (Intel Xeon).", "a search for a step's saddles with the learned potential PET-MAD (67 atoms): 1,018 s on 16 vCPUs (AMD EPYC).", "rev-vdW-DF2 search for a saddle and its ends in our DFT code, with the learned potential PET-MAD choosing the steps (67 atoms): 1,215 s on 16 vCPUs (Intel Xeon).", "rev-vdW-DF2 relaxation of a slab in our DFT code (64 atoms): 27 s on 16 vCPUs (AMD EPYC).", "rev-vdW-DF2 single point on a slab in our DFT code, with a search for lower electronic states, 3 runs (64 to 67 atoms): 21 to 421 s each on 16 vCPUs (AMD EPYC, Intel Xeon).", "r²SCAN+rVV10 single point on a slab in our DFT code, with a search for lower electronic states, 2 runs (64 to 67 atoms): 103 to 181 s each on 16 vCPUs (AMD EPYC).", "optB88-vdW single point on a slab in our DFT code, with a search for lower electronic states, 2 runs (64 to 67 atoms): 43 to 118 s each on 16 vCPUs (AMD EPYC, Intel Xeon).", "RPBE single point on a slab in our DFT code, with a search for lower electronic states, 2 runs (64 to 67 atoms): 26 to 33 s each on 16 vCPUs (AMD EPYC).", "searches for saddles and their ends with a learned potential, and not DFT (67 atoms): 8 s on one shared H100.", "rev-vdW-DF2 force constants of an adsorbate by finite differences in our DFT code (67 atoms): 205 s on 16 vCPUs (AMD EPYC)."]}